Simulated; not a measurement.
{"about": "The threshold displacement energy is the least kinetic energy that one atom of a crystal has to be given for a defect to be left behind. It decides which ions and electrons damage the crystal in plasma etching, ion implantation and electron microscopy, and it depends strongly on the direction of the kick.", "case": "Sb, bonded to 6 Te, in Sb2Te3 (tetradymite structure), kicked in one direction (about 3° off [1 0 −1 0], 42° from pointing at a bonded neighbour)", "series": ["Displacing Sb, bonded to 6 Te, in Sb2Te3 (tetradymite structure), as the kick's direction (indexed in hexagonal axes) changes", "Displacing an atom A, bonded to 6 X, in crystals A2X3 of the tetradymite structure, with the kick's direction fixed (about 3° off [1 0 −1 0], 42° from pointing at a bonded neighbour), as the crystal changes"], "method": "Born–Oppenheimer molecular dynamics in r²SCAN, in VASP (plane waves to 300 eV, the PAW files Sb, Te, one mean-value k-point, no spin, and Gaussian smearing of 0.1 eV), in a cell of 140 atoms at the lattice constants of r²SCAN+rVV10. One atom of the relaxed crystal is given the kick, and our own velocity Verlet integrator moves the atoms on VASP's forces. Friction on the half of the atoms that lie farthest from the kick stands in for the rest of the crystal. A trajectory ends once every atom is back on a site of its own element, though not necessarily its first one, or once the damage has stopped changing. What is left is then relaxed, and counts as damage if an atom is still out of place and the cell lies over 0.5 eV above the perfect one. The kick is raised in strides of 20%, or more while no atom gets far, and the first stride that leaves damage is halved. Where an atom first went over 1.8 bonds and came back, at under two thirds of the threshold, the kicks 9.5% on either side are tried too. This is the bulk crystal, in which the next layer stops an atom that would leave a monolayer.", "limits": "The nuclei are classical and start at rest, with no thermal or zero-point motion, which would blur the threshold. The electrons stay in their lowest state without spin, so excited states and doping play no part. The cell as a whole is neutral, though a vacancy and an interstitial in it can take opposite charges. Damage counts as lasting if it's still there at the end, however small the barrier to its healing, so much of it may not survive at room temperature. A stronger kick doesn't always leave more damage, and a narrow window of damage can be missed between the kicks that were tried, or below them.", "tests_of_the_method": "The cell's size, the friction and the rules for ending a trajectory were tested without DFT, on 180 thresholds in eight classical models of Si, diamond, SiC, GaN, CdTe, quartz and MgO, against longer runs in cells of about 4,000 atoms with no friction, and with the damage relaxed in both. Of the thresholds for any damage, 60% were the same and 86% within 20%, but 8% differed by over a factor of 1.5, and those for a vacancy and an interstitial did about as well. In the same models a search in steps of 9.5% found a lower window of damage in a tenth of the cases, a median 30% lower. The PAW files' errors at short range are from two free atoms' energy in r²SCAN, in VASP at 400 eV, less that with all electrons, in PySCF. Of 24 relaxed vacancy–interstitial pairs that were drawn at random (in Al2O3, AlN, GaAs, Ge, MgO, Si3N4, SiC, SiGe, SiO2), and run for 0.5 ps at about 250 K, 24 lasted. ", "lab_check": "In crystals of this sort these thresholds haven't been checked against measurements. In oxides, the same method's least thresholds for O came out 60% and 72% under two measured ones.", "crystal_in_r²SCAN": {"name": "Sb2Te3 (tetradymite structure)", "axes_in_which_directions_are_indexed_Å": {"a": [4.286, 0.0, 0.0], "b": [-2.143, 3.712, 0.0], "c": [0.0, 0.0, 31.085]}, "volume_per_atom_Å³": 32.96, "masses_Da": {"Sb": 121.76, "Te": 127.6}, "shortest_distance_between_the_supercell's_images_Å": 17.2, "the_struck_atom's_bonds_Å": {"Te": [3.0, 3.0, 3.01, 3.17, 3.17, 3.18]}, "note": "The cell, and so its axes and volume, are r²SCAN+rVV10's.", "the_struck_atom's_Bader_charge": 0.59, "mean_Bader_charges": {"Sb": 0.59, "Te": -0.39}}, "direction": {"name": "about 3° off [1 0 −1 0], 42° from pointing at a bonded neighbour", "unit_vector": [0.859, 0.51, 0.051], "atoms_near_its_line": [{"element": "Te", "ahead_Å": 1.3, "aside_Å": 2.71}, {"element": "Te", "ahead_Å": 1.35, "aside_Å": 2.68}, {"element": "Te", "ahead_Å": 2.37, "aside_Å": 2.11}, {"element": "Sb", "ahead_Å": 3.68, "aside_Å": 2.2}, {"element": "Sb", "ahead_Å": 3.73, "aside_Å": 2.11}]}, "threshold_displacement_energy_in_r²SCAN": {"for_any_lasting_damage": {"eV": 9.52, "between_eV": [9.09, 9.95]}, "for_a_vacancy_and_an_interstitial": {"eV": 9.52, "between_eV": [9.09, 9.95]}, "about": "Each is the middle of the two kicks that it lies between. The second needs an empty site: one that is left over when as many sites as possible are each given an atom of their own, within 0.8 of their shortest bond, or 0.65 for an atom of another element that has a nearer site. The second is usually sought up to three times the first, or 153 eV. The first also counts switched bonds and swapped atoms, if they cost over 0.5 eV. Either counts damage among any of the crystal's elements, and not only the struck one."}, "kicks_tried_in_r²SCAN": [{"kick_eV": 6.91, "outcome": "no damage: the crystal healed", "farthest_move_of_the_struck_atom_Å": 3.07, "most_kinetic_energy_of_another_atom_eV": 1.2, "fs": 977, "steps": 139, "drift_in_energy_as_percent_of_the_kick": -0.1}, {"kick_eV": 8.29, "outcome": "no damage: the crystal healed", "farthest_move_of_the_struck_atom_Å": 3.39, "most_kinetic_energy_of_another_atom_eV": 1.4, "fs": 1076, "steps": 155, "drift_in_energy_as_percent_of_the_kick": 0.2}, {"kick_eV": 9.09, "outcome": "no damage: the crystal healed", "farthest_move_of_the_struck_atom_Å": 3.53, "most_kinetic_energy_of_another_atom_eV": 1.4, "fs": 1104, "steps": 160, "drift_in_energy_as_percent_of_the_kick": -0.4}, {"kick_eV": 9.95, "outcome": "damage (empty sites: 1 Sb; atoms between sites or sharing one: 1 Sb)", "farthest_move_of_the_struck_atom_Å": 3.67, "most_kinetic_energy_of_another_atom_eV": 1.7, "stored_energy_eV": 1.12, "fs": 1085, "steps": 159, "drift_in_energy_as_percent_of_the_kick": -0.5}], "course_of_the_weakest_damaging_kick_in_r²SCAN": {"kick_eV": 9.95, "columns": ["fs", "the struck atom's distance from its site, Å", "its kinetic energy, eV", "the cell's potential energy, eV"], "rows": [[8.03, 0.32, 9.74, 0.22], [10.9, 0.43, 9.56, 0.39], [16.71, 0.65, 9.03, 0.91], [22.72, 0.88, 8.25, 1.66], [35.83, 1.32, 6.07, 3.51], [51.38, 1.75, 4.46, 4.08], [77.86, 2.39, 3.44, 3.89], [119.68, 3.05, 0.67, 5.53], [170.38, 3.15, 0.23, 5.94], [260.38, 3.29, 0.18, 7.3], [387.88, 3.63, 0.14, 5.75], [575.38, 2.98, 0.06, 5.74], [860.38, 2.21, 0.02, 4.69]], "highest_potential_energy": {"eV": 7.41, "as_percent_of_the_kick": 74, "fs": 282.9, "the_struck_atom's_distance_from_its_site_Å": 3.34}, "most_kinetic_energy_of_another_atom": {"element": "Te", "eV": 1.74, "fs": 141.8}, "closest_approaches_Å": {"Sb–Sb": 2.74, "Sb–Te": 2.4, "Te–Te": 3.02}, "error_of_the_PAW_files_for_two_free_atoms_that_close_as_percent_of_the_kick": "No two atoms came within the range that was tested."}, "what_it_leaves_in_r²SCAN": {"kick_eV": 9.95, "the_struck_atom_ends": "between sites, 2.6 Å from its start", "empty_sites": [{"element": "Sb", "from_the_struck_atom's_site_Å": 0.0}], "atoms_out_of_place": 1, "those_atoms": [{"atom": "the struck Sb (number 0)", "moved_Å": 2.58, "nearest_site": "Sb", "from_that_site_Å": 2.58, "from_the_nearest_empty_site_or_its_periodic_image_Å": 2.58, "neighbours_Å": [["Te", 2.88], ["Te", 2.89], ["Te", 2.9], ["Te", 3.29], ["Te", 3.3], ["Te", 3.33]]}], "atoms_that_took_a_like_atom's_site": 0, "stored_energy_eV": 1.12, "stored_as_percent_of_the_kick": 11}, "energies_by_method": {"about": "Single points in VASP, without spin, on the r²SCAN structures from the kick of 9.95 eV, each less the perfect cell's energy in the same method. They show how far the methods agree on the energies behind the threshold, and aren't thresholds themselves.", "potential_energy_of_its_highest_frame": {"r²SCAN": {"eV": 7.41}, "PBEsol": {"eV": 6.71, "percent_over_r²SCAN": -9.4}, "RPBE": {"eV": 7.0, "percent_over_r²SCAN": -5.5}, "HSE06": {"eV": 7.1, "percent_over_r²SCAN": -4.2}, "with_other_settings": {"r²SCAN on four k-points": {"eV": 7.4, "percent_over_r²SCAN": -0.1}}, "the_methods_agree_on_its_sign": true}, "energy_stored_in_the_relaxed_damage": {"r²SCAN": {"eV": 1.12}, "PBEsol": {"eV": 1.01, "percent_over_r²SCAN": -10.2}, "RPBE": {"eV": 1.15, "percent_over_r²SCAN": 2.4}, "HSE06": {"eV": 0.98, "percent_over_r²SCAN": -13.0}, "with_other_settings": {"r²SCAN on four k-points": {"eV": 1.12, "percent_over_r²SCAN": -0.4}}, "the_methods_agree_on_its_sign": true}, "spin": "In r²SCAN, a start from parallel moments on the atoms around the damage finds no lower state with spin."}, "projectiles_from_r²SCAN's_threshold_for_any_damage": {"about": "The least energy with which each could hand a free atom of this element 9.52 eV, in one head-on collision. These aren't a real ion's thresholds: it loses energy on its way in and pushes on several atoms at once, but in a compound can hand on more by way of another element's atom.", "ions_eV": {"H": 292.0, "He": 77.2, "B": 31.8, "F": 20.4, "Ar": 12.8, "As": 10.1, "Xe": 9.53}, "electron_keV": 384.0}, "doubts": ["Some of these results are doubtful; see the notes after them."], "structures": {"about": "Lengths are in Å, positions are Cartesian, and atoms are counted from 0.", "primitive_cell": {"symbols": ["Sb", "Sb", "Te", "Te", "Te"], "cell": [[2.1429, 1.2372, 10.3616], [-2.1429, 1.2372, 10.3616], [0.0, -2.4744, 10.3616]], "positions": [[0.0, 0.0, 12.3389], [0.0, 0.0, 18.7458], [0.0, 0.0, 0.0], [0.0, 0.0, 6.6796], [0.0, 0.0, 24.4051]]}, "struck_atom_of_the_primitive_cell": 0, "supercell_in_primitive_vectors": [[-4, 1, 2], [0, 3, -4], [0, -4, 3]], "struck_atom_of_the_supercell": {"number": 0, "starts_at": [-2.148, -13.607, -8.38]}, "supercell_after_the_kick_of_9.95_eV": {"symbols": ["Sb", "Sb", "Te", "Te", "Te", "Sb", "Sb", "Te", "Te", "Te", "Sb", "Sb", "Te", "Te", "Te", "Sb", "Sb", "Te", "Te", "Te", "Sb", "Sb", "Te", "Te", "Te", "Sb", "Sb", "Te", "Te", "Te", "Sb", "Sb", "Te", "Te", "Te", "Sb", "Sb", "Te", "Te", "Te", "Sb", "Sb", "Te", "Te", "Te", "Sb", "Sb", "Te", "Te", "Te", "Sb", "Sb", "Te", "Te", "Te", "Sb", "Sb", "Te", "Te", "Te", "Sb", "Sb", "Te", "Te", "Te", "Sb", "Sb", "Te", "Te", "Te", "Sb", "Sb", "Te", "Te", "Te", "Sb", "Sb", "Te", "Te", "Te", "Sb", "Sb", "Te", "Te", "Te", "Sb", "Sb", "Te", "Te", "Te", "Sb", "Sb", "Te", "Te", "Te", "Sb", "Sb", "Te", "Te", "Te", "Sb", "Sb", "Te", "Te", "Te", "Sb", "Sb", "Te", "Te", "Te", "Sb", "Sb", "Te", "Te", "Te", "Sb", "Sb", "Te", "Te", "Te", "Sb", "Sb", "Te", "Te", "Te", "Sb", "Sb", "Te", "Te", "Te", "Sb", "Sb", "Te", "Te", "Te", "Sb", "Sb", "Te", "Te", "Te"], "cell": [[-10.7144, -8.6604, -10.3616], [-6.4286, 13.6091, -10.3616], [8.5715, -12.3719, -10.3616]], "positions": [[-2.17, -13.61, -5.8], [-2.14, -13.61, -1.86], [-2.16, -13.62, -20.7], [-2.14, -13.6, -14.06], [-2.15, -13.61, 3.68], [-4.36, -9.9, -8.48], [-4.28, -9.84, -1.95], [-4.29, -9.9, -20.72], [-4.29, -9.91, -14.04], [-4.28, -9.89, 3.68], [-6.44, -6.18, -8.37], [-6.42, -6.17, -2.0], [-6.42, -6.21, -20.73], [-6.43, -6.18, -14.04], [-6.44, -6.19, 3.64], [-6.44, -8.66, 2.0], [-6.42, -8.68, 8.33], [-6.46, -8.64, -10.38], [-6.42, -8.65, -3.69], [-6.44, -8.67, 14.02], [-8.58, -2.49, -8.38], [-8.56, -2.47, -2.01], [-8.56, -2.42, -20.73], [-8.56, -2.48, -13.99], [-8.34, -2.6, 3.68], [-8.59, -4.99, 1.88], [-8.52, -4.97, 8.42], [-8.58, -4.94, -10.35], [-8.58, -4.94, -3.68], [-8.56, -4.95, 14.04], [-10.74, 1.24, -8.38], [-10.71, 1.22, -1.98], [-10.68, 1.22, -20.71], [-10.73, 1.23, -13.98], [-10.74, 1.52, 3.7], [-2.15, -6.2, -8.36], [-2.12, -6.15, -1.94], [-2.14, -6.17, -20.73], [-2.13, -6.2, -14.04], [-2.16, -6.18, 3.68], [-2.15, -8.65, 1.98], [-2.14, -8.68, 8.39], [-2.15, -8.67, -10.36], [-2.14, -8.59, -3.63], [-2.15, -8.69, 14.04], [-4.27, -2.48, -8.4], [-4.27, -2.47, -1.99], [-4.28, -2.47, -20.75], [-4.24, -2.5, -13.99], [-4.29, -2.46, 3.66], [-4.28, -4.92, 1.96], [-4.27, -4.95, 8.42], [-4.28, -4.96, -10.36], [-4.28, -4.93, -3.68], [-4.27, -4.95, 14.04], [-6.44, 1.24, -8.36], [-6.52, 1.18, -1.87], [-6.48, 1.21, -20.73], [-6.42, 1.25, -13.97], [-6.44, 1.22, 3.66], [-6.4, -1.19, 1.89], [-6.37, -1.25, 8.44], [-6.41, -1.24, -10.35], [-6.44, -1.22, -3.67], [-6.43, -1.24, 14.05], [-8.55, 2.46, 1.87], [-8.57, 2.53, 8.43], [-8.57, 2.49, -10.35], [-8.57, 2.46, -3.66], [-8.57, 2.47, 14.04], [2.15, -8.65, 1.98], [2.13, -8.7, 8.32], [2.15, -8.67, -10.34], [2.14, -8.65, -3.68], [2.13, -8.67, 14.08], [0.01, -2.49, -8.38], [0.02, -2.44, -2.05], [0.0, -2.44, -20.71], [0.0, -2.49, -14.05], [0.0, -2.46, 3.68], [-0.01, -4.91, 2.0], [0.0, -4.96, 8.4], [0.03, -4.97, -10.33], [0.01, -4.93, -3.7], [0.01, -4.95, 14.04], [-2.15, 1.25, -8.36], [-2.17, 1.27, -2.03], [-2.12, 1.26, -20.72], [-2.13, 1.24, -14.06], [-2.13, 1.24, 3.69], [-2.13, -1.22, 1.98], [-2.09, -1.24, 8.3], [-2.12, -1.24, -10.36], [-2.15, -1.22, -3.71], [-2.14, -1.24, 14.04], [-4.31, 2.46, 2.02], [-4.27, 2.48, 8.38], [-4.29, 2.48, -10.36], [-4.3, 2.46, -3.69], [-4.26, 2.48, 14.01], [-6.46, 6.17, 2.02], [-6.41, 6.2, 8.36], [-6.42, 6.21, -10.36], [-6.44, 6.17, -3.69], [-6.43, 6.2, 14.01], [6.46, -8.71, 1.85], [6.39, -8.69, 8.43], [6.42, -8.66, -10.37], [6.45, -8.65, -3.66], [6.43, -8.67, 14.05], [4.26, -4.89, 1.9], [4.23, -4.98, 8.44], [4.28, -4.97, -10.35], [4.31, -4.93, -3.67], [4.28, -4.95, 14.04], [2.12, -1.21, 1.95], [2.12, -1.24, 8.33], [2.15, -1.25, -10.38], [2.16, -1.22, -3.68], [2.14, -1.25, 14.03], [-0.01, 2.48, 1.95], [0.02, 2.59, 8.49], [0.0, 2.45, -10.38], [-0.01, 2.5, -3.7], [0.0, 2.47, 13.99], [0.0, -0.02, 12.34], [-0.02, -0.01, 18.71], [-0.01, 0.02, 0.0], [0.02, 0.02, 6.67], [-0.01, 0.0, 24.4], [-2.16, 6.17, 2.02], [-2.13, 6.19, 8.37], [-2.15, 6.18, -10.39], [-2.18, 6.17, -3.65], [-2.38, 6.03, 14.04], [-4.29, 9.88, 1.93], [-4.19, 9.86, 8.49], [-4.31, 9.91, -10.37], [-4.29, 9.87, -3.68], [-4.3, 9.9, 14.01]]}}, "notes_on_the_results": {"doubts": ["At 9.95 eV an atom ends 0.86 bonds from its own site, close to where that site would count as empty or not, so the threshold for a vacancy may rest on our choice of that limit."]}, "run_times": ["r²SCAN+rVV10 relaxation of the crystal's own cell in VASP (5 atoms): 5,179 s on 16 vCPUs (AMD EPYC).", "r²SCAN relaxation in VASP (140 atoms): 598 s on 32 vCPUs (AMD EPYC).", "a leg of a r²SCAN trajectory in VASP, 10 runs (140 atoms): 353 to 3,719 s each on 32 vCPUs (AMD EPYC, Intel Xeon).", "r²SCAN relaxation after a trajectory, in VASP (140 atoms): 2,623 s on 32 vCPUs (Intel Xeon).", "single points in VASP (r²SCAN, PBEsol, RPBE), 3 runs (140 atoms): 188 to 322 s each on 32 vCPUs (AMD EPYC, Intel Xeon).", "single point in VASP (r²SCAN), 4 runs (140 atoms): 505 to 705 s each on 32 vCPUs (AMD EPYC, Intel Xeon).", "single points in VASP (r²SCAN, HSE06), 3 runs (140 atoms): 3,532 to 4,995 s each on 32 vCPUs (AMD EPYC).", "r²SCAN single point in VASP, with Bader's charges by critic2 (140 atoms): 302 s on 32 vCPUs (Intel Xeon)."]}